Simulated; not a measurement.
{"formula": "Li4Ga3Si3O12Br", "space_group": "P-43n", "property": "Pockels effect", "method": {"name": "r²SCAN perturbation theory for χ⁽²⁾, the Raman tensors, the Born charges and the vibrations at Γ, in a clamped cell at 0 K and at low optical frequency", "program": "The DFT code, with our own scripts for combining those by Veithen, Gonze and Ghosez's formula", "known_error": "In our tests on ten bulk crystals with gaps over 1.5 eV in r²SCAN, a main entry was typically 16% from the measured one and 0.6 to 1.3 times it, but three or four times off against films of AlN and GaN, and other entries were rougher."}, "notes": ["r is in Voigt's notation, with x, y and z along a, b and c. Symmetry gives the entries that aren't listed, and all change sign in the inverted crystal.", "Each largest value is over all polarisations of the light and directions of the field. The field's sense, which isn't given, is the one that makes r positive, and its parts' signs follow that.", "A field E changes the refractive index n by −n³rE/2.", "A direction in square brackets is a lattice vector's.", "The remaining notes are on the crystal's structure and ground state.", "The gap in r²SCAN is typically 20 to 30% too narrow, by our tests."], "values": {"largest_r_pm_per_V": 0.79, "largest_n3r_pm_per_V": 3.25, "largest_n3r_over_the_permittivity_along_the_field_pm_per_V": 0.61, "of_the_largest_r": {"light_polarised": "along [111]", "field": "along [111]", "electrons_part_pm_per_V": 0.51, "ions_part_pm_per_V": 0.28, "clamped_permittivity_along_the_field": 5.37, "vibrations_that_give_most": [{"frequency_cm-1": 292, "part_pm_per_V": 0.31, "kinetic_energy": "51% on O, 31% on Li and 14% on Ga"}, {"frequency_cm-1": 234, "part_pm_per_V": 0.19, "kinetic_energy": "64% on O and 28% on Ga"}]}, "r_pm_per_V": {"r41": -0.68}, "electrons_parts_pm_per_V": {"r41": -0.44}, "ions_parts_pm_per_V": {"r41": -0.24}, "refractive_index": 1.603}, "structure": {"cell": {"a": 8.551}, "sites": [["Li", "8e", 0.1785, 0.1785, 0.1785], ["Ga", "6c", 0.25, 0.5, 0], ["Si", "6d", 0.25, 0, 0.5], ["O", "24i", 0.0967, 0.3725, 0.6464], ["Br", "2a", 0, 0, 0]], "relaxed_in": "r²SCAN", "starting_structure": "a calculated one from the Materials Project"}, "ground_state": {"method": "r²SCAN", "program": "dft", "energy_above_hull_meV_per_atom": 0, "magnetic_order": "none"}, "notes_on_the_results": {"notes": ["The electrons' response keeps r²SCAN's own gap, which is about 4.8 eV on its k-mesh, though a mesh can miss the band edges. The cell is clamped, as above its acoustic resonances, so the part that a piezoelectric strain adds is left out.", "The product n³r is largest for about the same light and field as r.", "The ratio of n³r to the clamped permittivity along the field is largest for about the same light and field as r."]}, "run_times": {"this_property": ["r²SCAN DFPT Raman tensors and χ⁽²⁾ with their ground state (46 atoms, 2×2×2 k-mesh, 3×3×3 k-mesh for the density and further k-points of its own for the field's response): 72 s on 16 vCPUs (AMD EPYC).", "r²SCAN DFPT Γ-point phonons, permittivity and Born charges with their ground state (46 atoms, 3×3×3 k-mesh, further k-points of its own for the field's response): 88 s on 16 vCPUs (AMD EPYC).", "Together these used 43 vCPU-minutes."]}}